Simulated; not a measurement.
{"step": "Mo(PhEt)2* → Mo(cyclo[C(CHCH3)CHCHCHCHCH])(PhEt)* + H*", "covered_by": "O*, 8 in the cell, or 4.6 a nm²", "abbreviations": {"PhEt": "ethylbenzene, C8H10"}, "face": "Mo(110)", "about": "Part of a network of reactions for the thermal atomic layer deposition of Mo on itself. The slab was cut from the crystal at rev-vdW-DF2's lattice (a = 3.149 Å), and is 6.7 Å thick, with its lowest 50% of atoms held. In rev-vdW-DF2's tests of this slab with Cl, CO and an adatom, a finer k-mesh than the energies' moved an energy of adsorption by up to 0.03 eV (1.5%), a wider cell (where the site was the same) by 0.02 eV (0.8%), and more held layers by 0.02 eV (0.9%), where the percentages are of those energies' mean size. ", "method": "Plane-wave PAW DFT in our DFT code. rev-vdW-DF2 made the structures and vibrations, from starts that learned potentials proposed, and r²SCAN+rVV10, optB88-vdW and RPBE are single points on those structures. optB88-vdW is close kin to rev-vdW-DF2, so their agreement shows little. RPBE has no dispersion, so it binds large fragments too weakly, to the slab and to each other. A star marks what is adsorbed. Energies are electronic, with no zero-point energy unless they say so. PET-MAD ran with D3 dispersion. The slab is Mo100, with its lowest 50 atoms held, in a cell of 1.75 nm² by 27.5 Å, with a dipole correction. Its k-mesh is 2×2 shifted for structures and 3×3 for energies, which are extrapolated from a Gaussian smearing of 0.2 eV. Each energy had a search for lower electronic states. rev-vdW-DF2's also tested for a magnet, and the other methods have spin only where it found one. In a bond or a structure the slab's atoms are marked (s) and the layer's (l), and z is from the slab's highest atom under the layer alone. Atoms count as bonded within 1.22 times the sum of their covalent radii plus 0.1 Å, and hollows of different stacking aren't told apart. Wavenumbers are with the slab held still, so by the reduced mass the stretch of a bond to one of its atoms is too low, by up to about half where that atom is much the lighter. The layer is held still too, so the stretch of a heavy atom's bond to one of its light atoms can be several times too low. The layer's copies are spectators, and whatever the equation names is added to them. Every structure has that same count, which stay whole on the slab but are arranged anew, and its energy is taken against the layer alone, as its own search arranged it, which needn't be the lowest way. What is added can squeeze the spectators into the rest of a small cell, which can cost more than on a wide face at this coverage. Only a metal atom that is added, bare or in a complex, may bond to spectators, and not if one of its ligands is their like. Any other bond to one counts as another species, and so as another step. Whether such a layer would form, or last at a process's temperature, isn't tested here. Each reactant and product is at its lowest found, in a cell of its own with the whole layer. But Mo(PhEt)2* was sought by landing the free molecule, so a lower form may lie behind a barrier. A path may pass through such a form, and the values still count from the given one.", "the_layer_alone_in_rev-vdW-DF2": {"copies_by_their_bonds": {"O to 3 Mo": 8}}, "search": "The learned potential PET-MAD began 18 scans and 40 guesses with the bonds half made, tried tops in 64 further arrangements of the spectators, and refined the lowest. DFT tried 2 of its lowest paths, and a lower one may exist. Moves between sites, of the spectators too, are taken to be faster than the step.", "known_errors": ["Against 15 barriers of small molecules on Ru, Rh, Ir and NiAl, derived from measurements (three are those of functionals that match molecular beams, one of them RPBE), the mean absolute error was 0.41 eV (46% of the mean size) in rev-vdW-DF2, 0.50 (55%) in r²SCAN+rVV10, 0.35 (39%) in optB88-vdW and 0.16 (18%) in RPBE. On average rev-vdW-DF2 put the 7 from the gas 0.56 eV (77%) too low, the 5 splittings on the surface 0.29 eV (31%) too low and the 3 recombinations 0.28 eV (22%) too high. In rev-vdW-DF2, 29 differences between them of over 0.2 eV (0.87 on average) were 58% off, and 86% had the right sign. So rev-vdW-DF2 missed our pass mark (0.2 eV and 25%, with differences under 50% off and 85% right in sign). RPBE met it. Trends between faces are barely tested. No measured case had a halogen, a precursor or a large ligand, or was on Mo or a silicide.", "In all 26 whole reactions that were checked against tabulated enthalpies (of metal halides, carbonyls and RuO₄), all four methods put the way from the gaseous precursor to the film too far uphill, by a mean 1.6 to 1.9 eV a molecule (47% to 57% of the mean size). Their spread doesn't show this error, and how it's shared among the steps is unknown.", "That check is of clean faces. Among spectators only two values were checked, water's binding among O on Ru and CO's barrier to burning among O on Rh (with 0.44 of a layer, against the measured 0.5), and the mean absolute error was 0.18 eV (20% of the mean size) in rev-vdW-DF2, 0.33 (37%) in r²SCAN+rVV10, 0.18 (21%) in optB88-vdW and 0.27 (30%) in RPBE. These are too few for a pass.", "A lower arrangement may exist. A fragment that is no step's reactant has seldom had such a start.", "Of 161 random states and tops on covered faces, a search twice as long from another seed found one lower by over 0.1 eV for 29 (18%), by 1.12 eV at most, and only a higher one for 25. It found one for 1 of the 2 that had none.", "In 14 random cases with no spin in the narrower cells, VASP's r²SCAN+rVV10 gave the saddles' heights over their two ends within 0.008 eV of this program's on average (1.0% of their mean size), and 0.04 eV at worst."], "outcome": "The top is a saddle that was converged on DFT's forces, with a negative curvature along its mode. DFT relaxations from its two sides gave the structures before and after it. Those could stop at 0.05 eV/Å, so either may be a shelf and no true minimum.", "top_above_the_reactants_eV": {"covered": {"rev-vdW-DF2": 0.25, "r²SCAN+rVV10": 0.24, "optB88-vdW": 0.33, "RPBE": 0.37, "range": "0.13 eV, 44% of their mean size (0.09 eV without RPBE)"}, "clean": {"rev-vdW-DF2": 0.38, "r²SCAN+rVV10": 0.4, "optB88-vdW": 0.44, "RPBE": 0.46}}, "top_above_the_free_molecule_eV": {"covered": {"rev-vdW-DF2": -1.61, "r²SCAN+rVV10": -1.91, "optB88-vdW": -1.51, "RPBE": 1.03, "range": "2.94 eV, 194% of their mean size (0.40 eV without RPBE)", "signs": "differ, but only by RPBE's"}, "clean": {"rev-vdW-DF2": -1.82, "r²SCAN+rVV10": -2.12, "optB88-vdW": -1.66, "RPBE": 0.68}}, "rise_of_the_top_from_the_clean_face_eV": {"rev-vdW-DF2": 0.21, "r²SCAN+rVV10": 0.21, "optB88-vdW": 0.16, "RPBE": 0.35, "range": "0.19 eV, 82% of their mean size (0.05 eV without RPBE)", "signs": "agree"}, "rates": {"about": "By transition-state theory, at kT/h over the highest in free energy of the top and the two sides, with no tunnelling, diffusion or count of equivalent paths. Where two fragments meet, a constant is per site, and is to be multiplied by both coverages. The adsorbate's atoms vibrate harmonically on a rigid slab, with imaginary modes and those under 50 cm⁻¹ raised to that, which understates the entropy of what is loosely bound. They leave out the layer's own vibrations and the entropy of its arrangements. The products apart have no energy here, so no rise to them is counted.", "°C": [200, 300, 400], "forward": {"rev-vdW-DF2_zero_point_change_to_the_top_eV": -0.15, "rev-vdW-DF2_prefactor_over_the_top_at_300_°C_per_s": "6.0e+12", "log10_rate_constant_per_s": {"rev-vdW-DF2": [11.7, 11.9, 12.1], "r²SCAN+rVV10": [11.8, 12.0, 12.2], "optB88-vdW": [10.8, 11.2, 11.5], "RPBE": [10.4, 10.9, 11.3], "range": [1.4, 1.1, 0.9], "range_without_RPBE": [1.0, 0.8, 0.7]}}, "from_the_gas": {"about": "Of an ideal gas that is trapped at every collision, and then either leaves or takes this step, on 15 sites a nm². It assumes a free way to where the path begins, which may be a ready hole in the layer, so the real chance may be orders of magnitude lower.", "collisions_per_site_and_s_at_10_Pa": [4600.0, 4200.0, 3900.0], "log10_chance_per_collision_if_the_way_in_is_free": {"rev-vdW-DF2": [0.0, 0.0, 0.0], "r²SCAN+rVV10": [0.0, 0.0, 0.0], "optB88-vdW": [0.0, 0.0, 0.0], "RPBE": [-14.6, -12.9, -11.6], "range": [14.6, 12.9, 11.6], "range_without_RPBE": [0.0, 0.0, 0.0]}}}, "in_rev-vdW-DF2": {"apart": {"Mo(PhEt)2*": "C to 1 Mo (×3); C to 3 Mo; H to 1 Mo"}, "along_the_path": {"before": {"eV_against_the_top_on_the_structures_mesh": -0.22, "parting_C24–H26_Å": 1.15, "bonded": "H to 1 Mo; C to 1 Mo (×4); C to 2 Mo"}, "top": {"eV_against_the_top_on_the_structures_mesh": 0.0, "parting_C24–H26_Å": 1.5, "bonded": "C to 1 Mo (×6); H to 1 Mo; C to 2 Mo"}, "after": {"eV_against_the_top_on_the_structures_mesh": -0.42, "parting_C24–H26_Å": 2.31, "bonded": "C to 1 Mo (×6); H to 3 Mo; C to 2 Mo"}}, "at_the_top": {"bonds_to_the_slab_Å": {"C24–Mo(s)": [2.45], "H26–Mo(s)": [1.82], "C27–Mo(s)": [2.56], "C28–Mo(s)": [2.35], "C30–Mo(s)": [2.6], "C32–Mo(s)": [2.29], "C34–Mo(s)": [2.52, 2.63], "C36–Mo(s)": [2.34]}, "own_bonds_Å": {"C2–C6": 1.53, "Mo1–C9": 2.26, "C6–C9": 1.51, "Mo1–C10": 2.25, "C9–C10": 1.43, "Mo1–C12": 2.26, "C10–C12": 1.42, "Mo1–C14": 2.28, "C12–C14": 1.43, "Mo1–C16": 2.27, "C14–C16": 1.42, "Mo1–C18": 2.26, "C9–C18": 1.43, "C16–C18": 1.43, "C20–C24": 1.51, "Mo1–C27": 2.46, "C24–C27": 1.46, "Mo1–C28": 2.33, "C27–C28": 1.48, "Mo1–C30": 2.33, "C28–C30": 1.45, "Mo1–C32": 2.24, "C30–C32": 1.46, "Mo1–C34": 2.35, "C32–C34": 1.47, "Mo1–C36": 2.32, "C27–C36": 1.47, "C34–C36": 1.47}, "bader_charge_e": -0.66, "bader_charges_e": {"Mo1": 1.11, "C2": 0.03, "C6": 0.07, "C9": -0.1, "C10": -0.13, "C12": -0.12, "C14": -0.12, "C16": -0.12, "C18": -0.14, "C20": 0.03, "C24": -0.09, "C27": -0.17, "C28": -0.28, "C30": -0.23, "C32": -0.31, "C34": -0.25, "C36": -0.29}, "work_function_eV": {"the_layer_alone": 5.01, "with_it": 3.87}, "wavenumbers_cm-1": "838i 31 36 42 60 74 87 97 100 140 158 167 176 217 221 233 247 249 267 297 325 351 358 369 384 398 407 419 461 481 494 523 525 537 552 600 609 645 661 692 722 737 759 780 806 815 829 837 856 873 879 925 937 950 956 975 981 1002 1008 1037 1048 1061 1069 1076 1110 1110 1119 1161 1168 1211 1241 1267 1271 1282 1319 1327 1336 1343 1360 1367 1372 1380 1383 1417 1423 1428 1437 1441 1443 1450 1463 1704 2905 2929 2948 2952 2976 2991 3013 3018 3026 3030 3035 3049 3066 3072 3077 3086 3087 3097 3099", "to_the_nearest_spectators_Å": ["H23–O(l) 2.36", "H31–O(l) 2.59", "H31–O(l) 2.84"], "structure_Å": "Mo1 0.00 0.00 4.01; C2 -3.92 0.17 4.46; H3 -4.01 -0.86 4.82; H4 -3.58 0.13 3.41; H5 -4.93 0.60 4.44; C6 -3.00 1.03 5.33; H7 -3.45 1.13 6.33; H8 -2.95 2.05 4.91; C9 -1.58 0.53 5.53; C10 -0.51 1.48 5.63; H11 -0.73 2.54 5.49; C12 0.83 1.06 5.82; H13 1.64 1.79 5.86; C14 1.12 -0.33 5.96; H15 2.16 -0.67 6.07; C16 0.07 -1.28 5.88; H17 0.29 -2.35 5.93; C18 -1.28 -0.86 5.66; H19 -2.07 -1.60 5.58; C20 2.51 -2.93 3.26; H21 3.49 -3.44 3.28; H22 2.23 -2.68 4.29; H23 1.79 -3.65 2.86; C24 2.60 -1.67 2.43; H25 3.39 -1.00 2.79; H26 3.51 -2.17 1.35; C27 1.38 -0.90 2.18; C28 1.46 0.57 2.28; H29 2.39 1.03 2.60; C30 0.27 1.40 2.17; H31 0.34 2.47 2.42; C32 -1.06 0.78 2.20; H33 -1.95 1.38 2.42; C34 -1.15 -0.68 2.08; H35 -2.12 -1.13 2.34; C36 0.04 -1.51 2.25; H37 -0.07 -2.54 2.59; Mo(s) 2.42 -1.69 -0.02; Mo(s) 1.50 0.86 -0.05; Mo(s) -1.31 0.82 -0.07; Mo(s) -0.32 -1.73 -0.04; O(l) 1.79 -5.25 1.12; O(l) -0.79 4.41 1.14; O(l) 2.04 4.35 1.12"}}, "notes": ["In RPBE the reactant lies above the free molecule at this structure, so barriers and rates from that state mean little there."], "doubts": ["The barrier to getting through the layer from the gas has no estimate here, and may be what limits this step."], "run_times": ["a search for a fragment's layers with the learned potential PET-MAD (137 atoms): 3,365 s on 16 vCPUs (AMD EPYC).", "anneals by molecular dynamics, and relaxations with a learned potential, and not DFT (108 atoms): 168 s on one shared H100.", "relaxations with a learned potential, and not DFT (108 atoms): 2 s on one shared H100.", "rev-vdW-DF2 relaxation of a slab in our DFT code, 4 runs (108 atoms): 84 to 111 s each on 16 vCPUs (AMD EPYC).", "rev-vdW-DF2 single point on a slab in our DFT code, with a search for lower electronic states, 2 runs (108 atoms): 61 to 362 s each on 16 vCPUs (AMD EPYC).", "a search for a fragment's poses with the learned potential PET-MAD (137 atoms): 719 s on 16 vCPUs (AMD EPYC).", "a search for a step's saddles with the learned potential PET-MAD, 2 runs (137 to 145 atoms): 713 to 2,850 s each on 16 vCPUs (AMD EPYC, Intel Xeon).", "a search for a fragment's poses among spectators with the learned potential PET-MAD (145 atoms): 660 s on 16 vCPUs (Intel Xeon).", "rev-vdW-DF2 search for a saddle and its ends in our DFT code, with the learned potential PET-MAD choosing the steps (145 atoms): 2,291 s on 16 vCPUs (AMD EPYC).", "a run of our DFT code that needed more memory, 2 runs (108 to 145 atoms): 223 to 807 s each on 16 vCPUs (AMD EPYC, Intel Xeon).", "rev-vdW-DF2 single point on a slab in our DFT code, with a search for lower electronic states, 2 runs (108 to 145 atoms): 267 to 2,284 s each on 32 vCPUs (AMD EPYC, Intel Xeon).", "r²SCAN+rVV10 single point on a slab in our DFT code, with a search for lower electronic states, 2 runs (108 to 145 atoms): 394 to 424 s each on 16 vCPUs (AMD EPYC).", "optB88-vdW single point on a slab in our DFT code, with a search for lower electronic states, 2 runs (108 to 145 atoms): 109 to 434 s each on 16 vCPUs (AMD EPYC, Intel Xeon).", "RPBE single point on a slab in our DFT code, with a search for lower electronic states, 2 runs (108 to 145 atoms): 138 to 144 s each on 16 vCPUs (AMD EPYC).", "rev-vdW-DF2 force constants of an adsorbate by finite differences in our DFT code, 7 runs (145 atoms): 1,395 to 4,739 s each on 16 vCPUs (AMD EPYC, Intel Xeon)."]}